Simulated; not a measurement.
{"formula": "PuS2O9", "space_group": "P-1", "property": "refractive index and optical absorption", "method": {"name": "r²SCAN by independent particles, moved to HSE06's gap, without excitons, local fields, phonons or spin–orbit coupling", "program": "dft", "known_error": "We have no test on magnets, and in our tests on 54 other crystals with direct gaps over 1.2 eV, it missed the refractive index measured below the gap by 3% on average."}, "notes": ["Spin–orbit coupling, which is left out, splits a partly filled f shell, and may change the gap and this spectrum markedly.", "The onsets share the error of HSE06's gap. We have no test on such magnets, and in our tests on four magnetic dioxides of actinides HSE06 missed the measured gap by 0.3 eV on average.", "The remaining notes are on the crystal's structure and ground state.", "A partly filled 5f shell has several states in r²SCAN, and a calculation can end in one that is up to 0.1 eV per atom above the lowest, with another gap and another ranking of the magnetic orders.", "r²SCAN puts the filled 5f levels of plutonium too high and the empty ones too low, so the real gap may be much wider than r²SCAN's, as it was by 1.5 to 2 eV in our tests of three dioxides.", "r²SCAN can choose the wrong magnetic order, or give one to a crystal that really has none."], "caution": "The crystal's structure or ground state is in some doubt; see the notes after the results.", "values": {"refractive_index_at_long_wavelengths": 1.74, "electronic_permittivity": 3.02, "refractive_index_at_589_nm": 1.77, "refractive_index_at_589_nm_by_polarisation": {"at 14° from b": 1.72, "at 38° from c": 1.75, "at 44° from a": 1.85}, "birefringence_at_long_wavelengths": 0.149, "birefringence_at_589_nm": 0.138, "abbe_number": 23, "onset_of_direct_absorption_at_1_per_μm_eV": 3.4, "onset_above_band_gap_eV": 0.02, "onset_of_direct_absorption_at_10_per_μm_eV": 3.69, "direct_absorption_at_589_nm_per_μm": 0, "efficiency_of_an_ideal_solar_cell_0.5_μm_thick_by_direct_absorption_percent": 1.7}, "structure": {"cell": {"a": 6.513, "b": 6.852, "c": 7.986, "alpha": 87.35, "beta": 78.83, "gamma": 75.33}, "sites": [["Pu", "2i", 0.2031, 0.1998, 0.2533], ["S", "2i", 0.0193, 0.7485, 0.1497], ["S", "2i", 0.3952, 0.2585, 0.6454], ["O", "2i", 0.032, 0.7944, 0.6027], ["O", "2i", 0.0169, 0.2899, 0.0176], ["O", "2i", 0.0967, 0.5656, 0.2417], ["O", "2i", 0.1466, 0.8941, 0.1451], ["O", "2i", 0.2091, 0.1362, 0.7395], ["O", "2i", 0.333, 0.3214, 0.4818], ["O", "2i", 0.386, 0.4169, 0.7572], ["O", "2i", 0.4129, 0.9087, 0.3757], ["O", "2i", 0.4383, 0.1936, 0.1099]], "relaxed_in": "r²SCAN", "starting_structure": "a guess, made by putting other elements into another crystal's structure, and relaxing or resizing it with learned potentials"}, "ground_state": {"method": "r²SCAN", "program": "dft", "energy_above_hull_meV_per_atom": 0, "magnetic_order": "antiferromagnetic", "kind_of_order_is_decided_in_this_method": false}, "notes_on_the_results": {"notes": ["Every transition is moved up by 1.58 eV, which makes the least direct gap 3.38 eV, as in HSE06. That is also its band gap.", "The transition across r²SCAN's least direct gap, at Γ, is forbidden or nearly so: its Kane energy 2|p|²/m is under 0.01 eV. No transition at that point up to 3.0 eV higher has a mean Kane energy of 1 eV.", "Some polarisation reaches 1 per μm at 3.38 eV, and at 3.65 eV all of them do, a spread of 0.26 eV. The first polarisation lies at 47° from a and the last at 47° from a, 81° apart.", "Up to 10 eV, the mean ε₂, smoothed by 0.1 eV, has peaks of 1.3 at 3.8 eV, 0.62 at 6.1 eV, 1.4 at 8.5 eV and 1.8 at 9.6 eV.", "In a magnet one shift for all transitions is crude, and those within an ion's own shell, which colour many such crystals, are missing. Local fields, which are strong in a molecule or a molecular ion, would lower the index most along its bonds, and can halve the birefringence. With Pu, spin–orbit coupling could lower the edge by anything from almost nothing to about 1.2 eV, and no value from this spectrum is corrected for that. If p, d or f levels of Pu form a band edge, spin–orbit coupling mixes them, which can brighten a weak or forbidden transition, though not one that parity forbids, and can shrink the spread between polarisations. r²SCAN misplaces the f levels of Pu, so the transitions from or to them are unreliable.", "The remaining notes are on the crystal's structure and ground state.", "The ground state's moments on plutonium are the spins alone, without the orbital moments that spin–orbit coupling brings. The real moments on plutonium, and their order, may be quite different, or they may vanish.", "The magnetic order is undecided, since the lowest states are too close to rank with confidence."]}, "run_times": {"this_property": ["HSE06 single point with band energies, 2 runs (24 atoms, 24 k-points, bands at 4 k-points, spin-polarised): 16 to 21 min each on 16 vCPUs (Intel Xeon).", "PBEsol+U single point, 2 runs (24 atoms, 12 k-points, spin-polarised): 39 to 69 s each on 4 vCPUs (Intel Xeon).", "PBEsol+U single point (24 atoms, 12 k-points, spin-polarised): 30 s on 16 vCPUs (Intel Xeon).", "PBEsol+U search for the lowest filling of the orbitals (24 atoms, 12 k-points, spin-polarised, light settings): 7.8 min on 4 vCPUs (Intel Xeon).", "r²SCAN single point with independent-particle optics, 2 runs (24 atoms, 120 k-points, spin-polarised): 5.2 min (1 k-point for the optics, 59 empty bands) and 23 min (97 empty bands, k·p interpolation between the k-points) on 16 vCPUs (Intel Xeon).", "Together these used 18 vCPU-hours."]}}